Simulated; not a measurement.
{"formula": "OsGe2", "space_group": "C2/m", "property": "relaxed structure and ground state", "method": {"name": "rev-vdW-DF2", "program": "VASP 6.6.1", "in_general": "The crystal is relaxed with density functional theory in VASP, a plane-wave PAW code, using rev-vdW-DF2, a nonlocal van der Waals functional, with spin. DFT starts from a learned potential's guess (PET-MAD or PET-OMat) where that lies near the starting structure, and from the starting structure too where the guess goes far. A few collinear magnetic orders are tried wherever a moment survives, and the relaxation keeps the starting symmetry unless such an order lowers it. All this is at 0 K, for perfectly ordered crystals, without zero-point energy, spin–orbit coupling or a Hubbard U. VASP gives the energies, forces and stresses, and our own optimiser moves the atoms and the cell, with the stress corrected for the finite cutoff."}, "structure": {"cell": {"a": 9.06, "b": 3.121, "c": 7.724, "beta": 119.2}, "sites": [["Os", "4i", 0.154, 0, 0.2005], ["Ge", "4i", 0.1439, 0, 0.5324], ["Ge", "4i", 0.3992, 0, 0.1113]], "relaxed_in": "rev-vdW-DF2", "starting_structure": "a calculated one from the Materials Project", "before_relaxation": {"space_group": "C2/m", "cell": {"a": 9.001, "b": 3.114, "c": 7.716, "beta": 119.21}, "sites": [["Os", "4i", 0.1547, 0, 0.2014], ["Ge", "4i", 0.1439, 0, 0.532], ["Ge", "4i", 0.3987, 0, 0.1086]]}}, "values": {"volume_Å3_per_atom": 15.89, "density_g_per_cm3": 11.69, "formation_energy_eV_per_atom": -0.061, "band_gap_eV": 0.0, "magnetic_order": "none"}, "notes_on_the_results": {"notes": ["Relaxed OsGe₂: space group C2/m, 6 atoms in the primitive cell, 15.89 Å³ per atom, 11.69 g/cm³", "Neighbours: Os has 8 Ge at 2.52 to 2.71 Å and 3 Os (1 at 2.99 and 2 at 3.12 Å). Ge1 has 3 Ge (1 at 2.40 and 2 at 2.71 Å) and 3 Os (2 at 2.52 and 1 at 2.61 Å). Ge2 has 5 Os (2 at 2.59, 1 at 2.63 and 2 at 2.71 Å) and 5 Ge (2 at 2.86, 1 at 3.06 and 2 at 3.12 Å).", "Formation energy: −0.061 eV per atom, from hcp Os (space group P6_3/mmc) and Ge (space group Fd-3m).", "Magnetism: no moments. No lower state came from starting with parallel spins.", "Band gap (rev-vdW-DF2): none, as the valence and conduction bands overlap, by at least 0.16 eV. The density of states at the Fermi level, averaged over about 0.1 eV, is 0.14 per eV per atom."]}, "run_times": {"this_calculation": ["VASP, rev-vdW-DF2 single point, 4 runs (6 atoms): from 37 s (48 k-points, spin-polarised, light settings) to 2.0 min (525 k-points) on 16 vCPUs (AMD EPYC), summing to 4.7 min.", "The learned potential PET-OMat, finite-difference Hessian to precondition DFT's relaxation, 2 runs (6 atoms): 8 to 9 s each on 4 vCPUs (AMD EPYC).", "VASP, rev-vdW-DF2 relaxation, 2 runs (6 atoms): 1.7 min (240 k-points, 3 steps) and 2.3 min (108 k-points, 5 steps) on 16 vCPUs (AMD EPYC).", "VASP, rev-vdW-DF2 single point with band energies (6 atoms, 525 k-points, bands at 1,507 k-points): 5.4 min on 16 vCPUs (AMD EPYC).", "Together these used 3.8 vCPU-hours."]}}